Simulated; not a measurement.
{"reaction": "SiH2(NMe2)2 → SiH(NMe2) + HNMe2", "what": "Reductive elimination of H–NMe2 from bis(dimethylamino)silane, in the gas", "ligands": {"NMe2": "dimethylamido"}, "about": "Each species is calculated as one uncharged molecule in vacuum, in its lowest form found, whatever its form in a real solid, liquid or vapour. Molecules are chosen to fill series, and some have never been made.", "series": ["Reductive elimination of H–X from SiH2X2, in the gas"], "method": {"program": "The DFT code, in Gaussian basis sets, with all electrons and scalar relativity (X2C).", "structures": "Shapes, conformers and spins were searched with the learned potential OrbMol-v2. The lowest few of each spin were then relaxed in PBE0-D3(BJ), which also gave the harmonic vibrations. That used x2c-TZVPPall on C and H, and the energies' basis on other atoms.", "energies": "Single points on those structures, each with a search for lower electronic states, in x2c-TZVPPall (quadruple zeta from K on) with added diffuse functions, and with no counterpoise correction. Open shells are unrestricted, and so is a singlet where that lowers it. Each species has the spin that is lowest in ωB97M-V, which is the main method. ωB97M(2) is a double hybrid.", "CCSD(T)": "On restricted Hartree–Fock orbitals, in x2c-TZVPPall, plus MP2's change on going to x2c-QZVPPall with added diffuse functions. Hf to Hg instead have cc-pwCVTZ-PP and cc-pwCVQZ-PP, with core potentials. The valence is correlated, with any shells just under it, and the rest is frozen. It isn't extrapolated to a complete basis.", "thermal_terms": "An ideal gas at 1 bar, of rigid rotors with PBE0-D3(BJ)'s unscaled harmonic vibrations. The entropy of modes under about 100 cm⁻¹ is damped by Grimme's formula. Only one conformer counts, so entropies and free energies of floppy molecules are rough. All the methods share these terms, and the spin–orbit shift.", "charges_and_bond_orders": "Intrinsic charges and spin populations come from the DFT code's own form of intrinsic atomic orbitals, and bond orders are Wiberg–Mayer indices in similar orbitals.", "spin_orbit_coupling": "Only degenerate radicals' first-order lowering is counted, from their PBE0 orbitals, or for a free atom from the DFT code's built-in PBE atom."}, "check_against_measurements": "This reaction counts as unchecked, as the check had too few cases like it. On 16 measured enthalpies of reductive elimination (of H2, CH4, SiH4 or a halogen, mostly from groups 13 and 14), ωB97M-V is off by a mean of 11 kJ/mol (3.7%), and passes the marks that were set beforehand.", "check_of_the_search": "Of 139 random reactions that were searched again, with 2.5 times the effort and other random starts, 0 of 263 species and 2 of 32 saddles came out over 4 kJ/mol lower. The largest fall in a barrier was 41 kJ/mol (13%). The reaction enthalpies moved by a mean of 0.1 kJ/mol (0.04%). That leaves out 1 whose repeat hadn't ended.", "products_less_reactants": {"enthalpy_at_298_K_kJ_per_mol": {"ωB97M-V": 205.3, "PBE0-D3(BJ)": 211.9, "r²SCAN-D4": 217.7, "ωB97M(2)": 206.2, "CCSD(T)": 206.2}, "agreement": "The 5 values agree on its sign. They span 12 kJ/mol, or 6% of ωB97M-V's.", "its_parts_kJ_per_mol": {"ωB97M-V electronic energy": 203.8, "spin–orbit shift": 0.0, "PBE0-D3(BJ) zero-point energy": 1.3, "heating to 298 K": 0.2}, "PBE0-D3(BJ)_entropy_at_298_K_J_per_mol_K": 166, "ωB97M-V_Gibbs_energy_at_1_bar_kJ_per_mol": {"298 K": 156, "500 K": 120, "700 K": 85}, "D3(BJ)_dispersion's_part_of_PBE0's_value_kJ_per_mol": 13.1}, "barrier": {"path": "One step, in the reactant's spin, in which a hydrogen moves from the centre to the ligand, which leaves. No other mechanism was searched, and one may be faster.", "search": "It's the lowest found in 24 tries with the learned potential OrbMol-v2, refined in PBE0-D3(BJ). Only the potential's own saddle, which lies close by, was followed downhill to both sides.", "check_against_measurements": "This reaction counts as unchecked, as the check had too few cases like it. A check on 9 measured activation energies (of β-hydride elimination from alkyls of B, Al and Ga, and of the decay of SiH4, Si2H6 and GeH4) missed its marks, as only 5 gave a saddle in PBE0. With ωB97M-V added for such saddles, 9 of the same cases give one, and ωB97M-V is off by a mean of 10 kJ/mol (6.3%), and most on Si2H6, whose saddle lies under its products. Its changes between like molecules are 83% off, and too few are clear for a verdict.", "from_the_separate_reactants_to_the_saddle_without_tunnelling": {"enthalpy_at_298_K_kJ_per_mol": {"ωB97M-V": 283.4, "PBE0-D3(BJ)": 268.8, "r²SCAN-D4": 263.4, "ωB97M(2)": 285.0, "CCSD(T)": 282.6}, "agreement": "The 5 values agree on its sign. They span 22 kJ/mol, or 8% of ωB97M-V's.", "its_parts_kJ_per_mol": {"ωB97M-V electronic energy": 291.4, "spin–orbit shift": 0.0, "PBE0-D3(BJ) zero-point energy": -7.7, "heating to 298 K": -0.4}, "PBE0-D3(BJ)_entropy_at_298_K_J_per_mol_K": 4, "ωB97M-V_Gibbs_energy_at_1_bar_kJ_per_mol": {"298 K": 282, "500 K": 281, "700 K": 281}, "D3(BJ)_dispersion's_part_of_PBE0's_value_kJ_per_mol": 0.0}, "saddle_in_PBE0-D3(BJ)": {"imaginary_wavenumber_cm⁻¹": 1516, "breaking": [{"bond": "Si–H", "length_Å": 1.615, "order": 0.6}, {"bond": "Si–N", "length_Å": 1.9, "order": 0.73}], "forming": [{"bond": "N–H", "length_Å": 1.39, "order": 0.33}], "moving_hydrogen's_intrinsic_charge_e": 0.15, "centre's_intrinsic_charge_e": 0.57, "atoms_Å": "Si 0.000 0.000 0.000; H -1.265 -0.014 -0.802; H 0.085 1.289 0.969; C 1.923 -1.976 0.279; N 0.580 -1.616 -0.102; C -0.260 -2.753 -0.391; H 2.521 -1.077 0.440; H 1.944 -2.570 1.203; H 2.408 -2.570 -0.505; H -0.409 -3.388 0.495; H -1.239 -2.423 -0.737; H 0.186 -3.381 -1.173; C -2.185 0.611 1.914; N -0.768 0.452 1.678; C -0.004 0.018 2.821; H -2.371 1.254 2.780; H -2.656 1.063 1.042; H -2.665 -0.359 2.097; H 1.062 0.066 2.574; H -0.232 -1.019 3.095; H -0.190 0.656 3.691"}}, "rates": {"method": "Transition-state theory for this one path, with no tunnelling or recrossing. It's capped where the step or its reverse would outrun the collisions of hard spheres 5 Å across. It's the forward rate alone, in the high-pressure limit, so a small molecule at a reactor's pressure can be far slower, and a surface far faster. The rates aren't checked against measurements, and an error of 10 kJ/mol changes one 8-fold at 300 °C. The methods share their entropies, whose error can be tenfold too, and isn't in the spread.", "200 °C": {"log10_of_the_rate_per_s": {"ωB97M-V": -18.1, "PBE0-D3(BJ)": -16.5, "r²SCAN-D4": -15.9, "ωB97M(2)": -18.3, "CCSD(T)": -18.0}, "spread_across_methods_in_powers_of_ten": 2.4, "in_ωB97M-V": {"set_by": "the saddle", "ΔH_kJ_per_mol": 283, "log10_of_the_prefactor_of_exp(−ΔH/RT)_per_s": 13.1}}, "300 °C": {"log10_of_the_rate_per_s": {"ωB97M-V": -12.6, "PBE0-D3(BJ)": -11.2, "r²SCAN-D4": -10.7, "ωB97M(2)": -12.7, "CCSD(T)": -12.5}, "spread_across_methods_in_powers_of_ten": 2.0, "in_ωB97M-V": {"set_by": "the saddle", "ΔH_kJ_per_mol": 282, "log10_of_the_prefactor_of_exp(−ΔH/RT)_per_s": 13.2}}, "400 °C": {"log10_of_the_rate_per_s": {"ωB97M-V": -8.7, "PBE0-D3(BJ)": -7.5, "r²SCAN-D4": -7.1, "ωB97M(2)": -8.8, "CCSD(T)": -8.6}, "spread_across_methods_in_powers_of_ten": 1.7, "in_ωB97M-V": {"set_by": "the saddle", "ΔH_kJ_per_mol": 282, "log10_of_the_prefactor_of_exp(−ΔH/RT)_per_s": 13.2}}}, "species": [{"species": "SiH2(NMe2)2", "name": "bis(dimethylamino)silane", "formula": "C4H14N2Si", "spin": "singlet", "starts_relaxed": {"by the learned potential": 32, "by DFT, until clearly higher": 2}, "in_PBE0-D3(BJ)": {"bonds_to_the_centre": [{"ligand": "H", "count": 2, "distances_Å": {"Si–H": 1.493}, "bond_order": 0.88, "relaxed_force_constant_N_per_m": 268, "ligand's_intrinsic_charge_e": -0.18}, {"ligand": "NMe2", "count": 2, "distances_Å": {"Si–N": 1.713}, "bond_order": 0.87, "relaxed_force_constant_N_per_m": 427, "ligand's_intrinsic_charge_e": -0.35}], "angles_degrees": {"H–Si–H": [109], "H–Si–N": [103, 116], "N–Si–N": [110]}, "centre's_charge_e": {"intrinsic": 1.05, "Bader": 2.95}, "dipole_moment_D": 0.87, "highest_filled_level_eV": -6.24, "orbital_gap_eV": 6.02, "zero_point_energy_kJ_per_mol": 479.2, "entropy_at_298_K_J_per_mol_K": 412, "strongest_harmonic_infrared_bands_[cm⁻¹,km/mol]": [[916, 303], [1028, 189], [2161, 188], [2984, 393], [3022, 185]], "atoms_Å": "Si 0.000 0.000 0.000; H -1.161 -0.906 -0.244; H -0.040 1.107 -1.000; C 2.685 -0.578 0.168; N 1.348 -1.052 -0.088; C 1.298 -2.361 -0.685; H 2.652 0.399 0.652; H 3.223 -1.263 0.835; H 3.275 -0.484 -0.754; H 1.792 -3.102 -0.045; H 0.263 -2.674 -0.826; H 1.795 -2.391 -1.665; C -0.369 2.203 1.655; N 0.015 0.824 1.501; C 0.128 0.107 2.746; H 0.354 2.742 2.279; H -0.408 2.696 0.683; H -1.355 2.310 2.127; H 0.457 -0.917 2.563; H -0.825 0.070 3.291; H 0.866 0.581 3.406"}}, {"species": "SiH(NMe2)", "name": "(dimethylamido)hydridosilicon", "formula": "C2H7NSi", "spin": "singlet", "spins_tried": ["singlet", "triplet"], "starts_relaxed": {"by the learned potential": 30, "by DFT, until clearly higher": 2}, "in_PBE0-D3(BJ)": {"bonds_to_the_centre": [{"ligand": "H", "count": 1, "distances_Å": {"Si–H": 1.532}, "bond_order": 0.95, "relaxed_force_constant_N_per_m": 225, "ligand's_intrinsic_charge_e": -0.15}, {"ligand": "NMe2", "count": 1, "distances_Å": {"Si–N": 1.711}, "bond_order": 1.24, "relaxed_force_constant_N_per_m": 444, "ligand's_intrinsic_charge_e": -0.19}], "angles_degrees": {"H–Si–N": [95]}, "centre's_charge_e": {"intrinsic": 0.34, "Bader": 1.4}, "dipole_moment_D": 2.24, "highest_filled_level_eV": -6.22, "orbital_gap_eV": 4.7, "zero_point_energy_kJ_per_mol": 237.5, "entropy_at_298_K_J_per_mol_K": 306, "strongest_harmonic_infrared_bands_[cm⁻¹,km/mol]": [[870, 57], [1038, 84], [1223, 57], [1985, 314], [3013, 130]], "atoms_Å": "Si 0.000 0.000 0.000; H 0.901 0.611 1.078; C 0.004 -1.709 2.273; N -0.423 -1.371 0.933; C -1.320 -2.367 0.381; H 0.524 -2.674 2.282; H -0.858 -1.794 2.945; H 0.675 -0.944 2.656; H -2.219 -2.468 0.999; H -1.622 -2.084 -0.627; H -0.834 -3.348 0.337"}}, {"species": "HNMe2", "name": "dimethylamine", "formula": "C2H7N", "smiles": "CNC", "spin": "singlet"}], "run_times": ["search over shapes, conformers and spins, with the learned potential OrbMol-v2, 3 runs (10 to 21 atoms): 16 to 83 s each on 4 vCPUs (AMD EPYC).", "PBE0-D3(BJ) relaxations and vibrations, in the DFT code (21 atoms): 66 s on 8 vCPUs (AMD EPYC).", "single points in four functionals, with PBE0's charges and bond orders, in the DFT code, 2 runs (21 atoms): 60 to 85 s each on 8 vCPUs (AMD EPYC).", "PBE0-D3(BJ) relaxations and vibrations, in the DFT code, 2 runs (10 to 11 atoms): 17 to 74 s each on 4 vCPUs (AMD EPYC).", "single points in four functionals, with PBE0's charges and bond orders, in the DFT code, 2 runs (10 to 11 atoms): 28 to 84 s each on 4 vCPUs (AMD EPYC).", "CCSD(T) in a triple-zeta basis, and MP2 in a quadruple-zeta one, in the DFT code, 2 runs (21 atoms): 184 to 308 s each on 16 vCPUs (AMD EPYC).", "CCSD(T) in a triple-zeta basis, and MP2 in a quadruple-zeta one, in the DFT code, 2 runs (10 to 11 atoms): 11 to 28 s each on 8 vCPUs (AMD EPYC).", "search for the saddle point, with the learned potential OrbMol-v2 (21 atoms): 238 s on 4 vCPUs (AMD EPYC).", "PBE0-D3(BJ) saddle search and vibrations, in the DFT code (21 atoms): 92 s on 8 vCPUs (AMD EPYC)."]}